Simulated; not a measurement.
{"formula": "RbSrNpCl6", "space_group": "P-31c", "property": "effective masses", "method": {"name": "r²SCAN+rVV10 without spin–orbit coupling or phonons, as the bare bands' conductivity masses, averaged over each edge's carriers at 300 K", "program": "The DFT code and BoltzTraP2 26.3.1"}, "notes": ["A carrier's mass is the harmonic mean over directions.", "The distance to the next band is the least at one k-point, among the states within 0.1 eV of the edge.", "The masses are averaged over magnetic domains.", "The moments are held in their order, which a real crystal may have lost at 300 K. Another order, even of nearly the same energy, can halve or double a heavy mass.", "Values are capped at 50 mₑ. A heavier mass is only rough, and the interpolation's noise can make it far too light.", "In reality an actinide's 5f bands are much changed by spin–orbit coupling and by correlation, which are left out, so the figures for any edge that is made of them are only a rough guide.", "The remaining notes are on the crystal's structure and ground state.", "A partly filled 5f shell has several states in r²SCAN, and a calculation can end in one that is up to 0.1 eV per atom above the lowest, with another gap and another ranking of the magnetic orders.", "The ground state's moments on neptunium are the spins alone, without the orbital moments that spin–orbit coupling brings. The real moments on neptunium, and their order, may be quite different, or they may vanish.", "r²SCAN puts the filled 5f levels of neptunium too high and the empty ones too low, so the real gap may be much wider than r²SCAN's, as it was by 1.5 to 2 eV in our tests of three dioxides.", "With spin–orbit coupling a gap in r²SCAN+rVV10 is usually too narrow, so it needn't be nearer the real one than the gap without.", "r²SCAN+rVV10 can choose the wrong magnetic order, or give one to a crystal that really has none."], "caution": "Some of these results are doubtful; see the notes after them.", "values": {"electron_mass_mₑ": "over 50", "electron_masses_by_direction_mₑ": {"in the ab plane": "over 50", "along c": "over 50"}, "electron_density_of_states_mass_mₑ": 22, "effective_density_of_conduction_states_at_300_K_per_cm3": 2.6e+21, "distance_to_the_next_conduction_band_of_its_spin_eV": 0.0, "hole_mass_mₑ": "over 50", "hole_masses_by_direction_mₑ": {"in the ab plane": "over 50", "along c": "over 50"}, "hole_density_of_states_mass_mₑ": 19, "effective_density_of_valence_states_at_300_K_per_cm3": 2.1e+21, "distance_to_the_next_valence_band_of_its_spin_eV": 0.0}, "structure": {"cell": {"a": 7.471, "c": 12.929}, "sites": [["Rb", "2b", 0, 0, 0], ["Sr", "2c", "1/3", "2/3", 0.25], ["Np", "2d", "2/3", "1/3", 0.25], ["Cl", "12i", 0.0135, 0.3773, 0.6315]], "relaxed_in": "r²SCAN+rVV10", "starting_structure": "a calculated one from the Alexandria database"}, "ground_state": {"method": "r²SCAN+rVV10", "program": "dft", "energy_above_hull_meV_per_atom": 89, "magnetic_order": "antiferromagnetic", "kind_of_order_is_decided_in_this_method": false}, "notes_on_the_results": {"notes": ["Electrons: 660 mₑ in the ab plane and 4300 along c, with a harmonic mean of 920. Their density-of-states mass, with all bands and valleys, is 22.2 mₑ. Two bands of one spin meet at the edge, to within 5 meV.", "Holes: 160 mₑ in the ab plane and 1700 along c, with a harmonic mean of 230. Their density-of-states mass, with all bands and valleys, is 19.0 mₑ. At the edge's own wavevector, the next band of its spin lies 0.01 eV lower. Among the states within 0.1 eV of the edge, that vertical distance falls to zero.", "The gap of these bands, 1.95 eV, is well under HSE06's, 3.88, so their edges may be other states than the real ones, or have other shapes.", "The magnetic cell is twice as large as the crystal's primitive cell. That folds the bands, so the next band can be the same one, brought from another wavevector.", "The remaining notes are on the crystal's structure and ground state.", "The magnetic order is undecided, since the orders that were compared may have ended in different structures or states.", "In its magnetic order, a distortion strains the crystal by up to 0.6% and shifts atoms by up to 0.03 Å, which is averaged out in the structure that is given.", "The ground state's band edges weren't searched for again with spin–orbit coupling, so its gap with that may be too wide."], "on_the_method": {"known_error": "We have no test on magnets or on bands as narrow as its electrons' and holes', whose masses depend strongly on the functional, and whose real carriers often hop as small polarons."}}, "run_times": {"this_property": ["r²SCAN+rVV10 single point with band energies, 6 runs (36 atoms, 45 k-points, spin-polarised): from 14 min (bands at 20 k-points) to 29 min (bands at 160 k-points) on 16 vCPUs (Intel Xeon), summing to 2.3 h.", "BoltzTraP2, band interpolation and Boltzmann transport (36 atoms, 28 bands, 20 irreducible k-points): 4 s on 4 vCPUs (Intel Xeon).", "Together these used 37 vCPU-hours."]}}